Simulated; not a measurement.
{"material": "monolayer WS₂ on W(110)", "family": "contacts to monolayer semiconductors", "design": {"channel": "WS2", "contact": "W", "face": null}, "system": "monolayer WS₂ on W(110)", "channel": "WS₂", "contact": "W", "contact_structure": "bcc", "contact_face": "(110)", "method": "One unstrained sheet on a slab of the contact, relaxed in r²SCAN+rVV10 by our DFT code, with 0.1 eV of Gaussian smearing, from a structure that the learned potential PET-MAD had chosen and relaxed. The free sheet's HSE06 band edges, with spin–orbit shifts from r²SCAN in VASP, are placed by the electrostatic potential at the sheet's innermost atoms. The values are the cells' weighted mean.", "check_against_measurements": {"summary": "Against published spectra of 18 monolayers on clean conductors (such as those of Bruix et al.), hole barriers were 0.20 eV off (root mean square, and 0.64 at worst), and the change from one channel to another 0.13 eV off, while three monolayer transistors' electron barriers (Xing et al. and Liu et al.) were 0.16 to 0.63 eV under the calculated ones. The change from one contact to another is much less sure: in those spectra it was 0.23 eV off, no better than predicting no change (0.20), and in devices, mostly of thicker flakes that were calculated as one sheet, it was 0.34 eV off against 0.42, a gain that rests on one laboratory's series, with only 5 of 14 large calculated changes measured at half their size or more. One more measured contact gave no result, as its relaxation didn't settle. A later comparison, with one spectrum each of MoSSe, WSSe, PtTe₂, phosphorene, arsenene and PbI₂ (such as that of Sakano et al.), was worse: their hole barriers were 0.38 eV off (0.73 for phosphorene), and a change of channel 0.41 eV, against 0.73 for predicting none. Beyond those, only the dichalcogenides of Mo and W, PtSe₂, InSe and GaSe were compared. The other properties, the metallic compounds and most of the other contacts weren't.", "properties": {"electron barrier": {"bar": "missed, with an error of 0.23 eV in a change of contact in spectra, against 0.20 for predicting no change, though it met the bar in devices and, over all the spectra, for a change of channel", "least_change_taken_as_resolved": "0.45 eV"}, "hole barrier": {"bar": "missed, with an error of 0.23 eV in a change of contact in spectra, against 0.20 for predicting no change, though it met the bar in devices and, over all the spectra, for a change of channel", "least_change_taken_as_resolved": "0.45 eV"}}, "failed": {"a barrier's change between two contacts, against spectra": "an error in a change of 0.23 eV, against a bar of 0.40 and 0.20 for predicting no change, though it beat that against devices"}}, "limits": "This is an ideal, clean and static contact to an undoped sheet, unlike a metal that is evaporated straight onto one. The free sheet's edges are moved rigidly, which leaves out the contact's screening of the gap and the mixing of their states. Barriers read from transistors can be far lower. Only Fe, Co and Ni have spin, and no charge density wave is looked for. The sheet can shift one thin slab's work function by up to about 0.3 eV.", "caution": "Some of these results are doubtful; see the notes after them.", "definitions": "The electron barrier is the sheet's conduction edge less the Fermi level, and the hole barrier the Fermi level less its valence edge. The spacing is between the two facing planes of atoms. The work of separation parts the two without letting either relax.", "free_sheet": {"lattice_A": [3.17, 3.17], "ionisation_energy_eV": 5.89, "electron_affinity_eV": 3.823}, "values": {"electron_barrier_eV": 0.767, "hole_barrier_eV": 1.299, "work_function_of_slab_underside_eV": 4.904, "vacuum_level_change_on_adding_sheet_eV": -0.375, "rigid_work_of_separation_J_per_m2": 1.541, "spacing_between_outer_planes_A": 2.379}, "cells": [{"contact_thickness": "4 planes", "contact_strains": [0.0233, 0.0026], "area_A2": 43.5, "weight": 0.5, "values": {"electron_barrier_eV": 0.765, "hole_barrier_eV": 1.301, "work_function_of_slab_underside_eV": 4.923, "vacuum_level_change_on_adding_sheet_eV": -0.396, "rigid_work_of_separation_J_per_m2": 1.524, "spacing_between_outer_planes_A": 2.38}, "largest_force_eV_per_A": 0.033, "structure_from_learned_potential": {"cell_A": [[0.0, 5.49, 0.0], [-7.924, -2.745, 0.0], [0.0, 0.0, 26.088]], "symbols": ["W", "S", "S", "W", "S", "S", "W", "S", "S", "W", "S", "S", "W", "S", "S", "W", "W", "W", "W", "W", "W", "W", "W", "W", "W", "W", "W", "W", "W", "W", "W", "W", "W", "W", "W", "W", "W", "W", "W"], "positions_A": [[-7.751, -0.148, 17.436], [-7.759, 1.648, 19.045], [-7.769, 1.757, 15.874], [-4.564, -0.172, 17.532], [-4.584, 1.664, 19.088], [-4.632, 1.616, 15.915], [-6.171, 2.556, 17.514], [-6.194, 4.414, 19.046], [-6.078, 4.359, 15.904], [-1.411, -0.134, 17.506], [-1.393, 1.703, 19.037], [-1.48, 1.684, 15.869], [-3.018, 2.586, 17.505], [-2.979, 4.412, 19.082], [-2.98, 4.427, 15.95], [-5.236, 0.975, 13.521], [-2.573, 1.777, 13.532], [-0.015, 2.735, 13.516], [-5.344, -1.754, 13.531], [-2.7, -0.945, 13.538], [0.03, -0.074, 13.514], [-6.603, 1.83, 11.359], [-3.962, 2.745, 11.359], [-1.321, 3.66, 11.359], [-6.603, -0.915, 11.359], [-3.962, 0.0, 11.359], [-1.321, 0.915, 11.359], [0.0, 0.0, 9.132], [-5.283, -1.83, 9.132], [-2.641, -0.915, 9.132], [0.0, 2.745, 9.132], [-5.283, 0.915, 9.132], [-2.641, 1.83, 9.132], [-1.321, 0.915, 7.0], [-6.603, -0.915, 7.0], [-3.962, 0.0, 7.0], [-1.321, 3.66, 7.0], [-6.603, 1.83, 7.0], [-3.962, 2.745, 7.0]]}, "structure_after_dft": {"cell_A": [[0.0, 5.49, 0.0], [-7.924, -2.745, 0.0], [0.0, 0.0, 26.088]], "symbols": ["W", "S", "S", "W", "S", "S", "W", "S", "S", "W", "S", "S", "W", "S", "S", "W", "W", "W", "W", "W", "W", "W", "W", "W", "W", "W", "W", "W", "W", "W", "W", "W", "W", "W", "W", "W", "W", "W", "W"], "positions_A": [[-7.929, -0.147, 17.399], [-7.939, 1.636, 19.032], [-7.947, 1.794, 15.876], [-4.75, -0.182, 17.547], [-4.777, 1.664, 19.097], [-4.806, 1.618, 15.935], [-6.352, 2.58, 17.527], [-6.394, 4.427, 19.042], [-6.23, 4.354, 15.869], [-1.599, -0.13, 17.529], [-1.563, 1.715, 19.036], [-1.699, 1.68, 15.895], [-3.209, 2.592, 17.53], [-3.161, 4.418, 19.102], [-3.16, 4.421, 15.953], [-5.246, 1.001, 13.545], [-2.541, 1.785, 13.535], [0.022, 2.719, 13.479], [-5.371, -1.742, 13.538], [-2.712, -0.939, 13.534], [0.009, -0.078, 13.522], [-6.603, 1.83, 11.356], [-3.962, 2.745, 11.356], [-1.321, 3.66, 11.356], [-6.603, -0.915, 11.356], [-3.962, 0.0, 11.356], [-1.321, 0.915, 11.356], [0.0, 0.0, 9.128], [-5.283, -1.83, 9.128], [-2.641, -0.915, 9.128], [0.0, 2.745, 9.128], [-5.283, 0.915, 9.128], [-2.641, 1.83, 9.128], [-1.321, 0.915, 6.991], [-6.603, -0.915, 6.991], [-3.962, 0.0, 6.991], [-1.321, 3.66, 6.991], [-6.603, 1.83, 6.991], [-3.962, 2.745, 6.991]]}}, {"contact_thickness": "5 planes", "contact_strains": [0.0233, 0.0026], "area_A2": 43.5, "weight": 0.5, "values": {"electron_barrier_eV": 0.769, "hole_barrier_eV": 1.297, "work_function_of_slab_underside_eV": 4.884, "vacuum_level_change_on_adding_sheet_eV": -0.354, "rigid_work_of_separation_J_per_m2": 1.559, "spacing_between_outer_planes_A": 2.378}, "largest_force_eV_per_A": 0.031, "structure_from_learned_potential": {"cell_A": [[0.0, 5.49, 0.0], [-7.924, -2.745, 0.0], [0.0, 0.0, 28.315]], "symbols": ["W", "S", "S", "W", "S", "S", "W", "S", "S", "W", "S", "S", "W", "S", "S", "W", "W", "W", "W", "W", "W", "W", "W", "W", "W", "W", "W", "W", "W", "W", "W", "W", "W", "W", "W", "W", "W", "W", "W", "W", "W", "W", "W", "W", "W"], "positions_A": [[-14.101, -0.184, 19.742], [-14.124, 1.674, 21.273], [-14.008, 1.618, 18.131], [-10.948, -0.155, 19.733], [-10.909, 1.671, 21.309], [-10.909, 1.686, 18.177], [-12.494, 2.577, 19.758], [-12.514, 4.413, 21.315], [-12.561, 4.365, 18.142], [-7.757, -0.143, 19.663], [-7.765, 1.652, 21.273], [-7.775, 1.76, 18.102], [-9.34, 2.615, 19.734], [-9.323, 4.452, 21.266], [-9.41, 4.433, 18.098], [-5.238, 0.976, 15.746], [-2.573, 1.778, 15.756], [-0.015, 2.735, 15.74], [-5.344, -1.754, 15.756], [-2.701, -0.944, 15.764], [0.029, -0.074, 15.738], [-6.603, 1.83, 13.585], [-3.962, 2.745, 13.585], [-1.321, 3.66, 13.585], [-6.603, -0.915, 13.585], [-3.962, 0.0, 13.585], [-1.321, 0.915, 13.585], [0.0, 0.0, 11.354], [-5.283, -1.83, 11.354], [-2.641, -0.915, 11.354], [0.0, 2.745, 11.354], [-5.283, 0.915, 11.354], [-2.641, 1.83, 11.354], [-1.321, 0.915, 9.131], [-6.603, -0.915, 9.131], [-3.962, 0.0, 9.131], [-1.321, 3.66, 9.131], [-6.603, 1.83, 9.131], [-3.962, 2.745, 9.131], [-2.641, 1.83, 7.0], [0.0, 2.745, 7.0], [-5.283, 0.915, 7.0], [-2.641, -0.915, 7.0], [0.0, 0.0, 7.0], [-5.283, -1.83, 7.0]]}, "structure_after_dft": {"cell_A": [[0.0, 5.49, 0.0], [-7.924, -2.745, 0.0], [0.0, 0.0, 28.315]], "symbols": ["W", "S", "S", "W", "S", "S", "W", "S", "S", "W", "S", "S", "W", "S", "S", "W", "W", "W", "W", "W", "W", "W", "W", "W", "W", "W", "W", "W", "W", "W", "W", "W", "W", "W", "W", "W", "W", "W", "W", "W", "W", "W", "W", "W", "W"], "positions_A": [[-14.276, -0.162, 19.739], [-14.318, 1.687, 21.252], [-14.153, 1.613, 18.084], [-11.134, -0.148, 19.743], [-11.086, 1.679, 21.315], [-11.083, 1.681, 18.167], [-12.673, 2.57, 19.759], [-12.702, 4.415, 21.31], [-12.728, 4.369, 18.146], [-7.93, -0.139, 19.611], [-7.94, 1.642, 21.246], [-7.949, 1.801, 18.089], [-9.523, 2.62, 19.742], [-9.486, 4.466, 21.249], [-9.624, 4.432, 18.11], [-5.244, 1.0, 15.756], [-2.542, 1.786, 15.752], [0.018, 2.718, 15.697], [-5.371, -1.743, 15.759], [-2.716, -0.94, 15.751], [0.009, -0.076, 15.735], [-6.603, 1.83, 13.578], [-3.962, 2.745, 13.578], [-1.321, 3.66, 13.578], [-6.603, -0.915, 13.578], [-3.962, 0.0, 13.578], [-1.321, 0.915, 13.578], [0.0, 0.0, 11.365], [-5.283, -1.83, 11.365], [-2.641, -0.915, 11.365], [0.0, 2.745, 11.365], [-5.283, 0.915, 11.365], [-2.641, 1.83, 11.365], [-1.321, 0.915, 9.139], [-6.603, -0.915, 9.139], [-3.962, 0.0, 9.139], [-1.321, 3.66, 9.139], [-6.603, 1.83, 9.139], [-3.962, 2.745, 9.139], [-2.641, 1.83, 7.009], [0.0, 2.745, 7.009], [-5.283, 0.915, 7.009], [-2.641, -0.915, 7.009], [0.0, 0.0, 7.009], [-5.283, -1.83, 7.009]]}}], "notes_on_the_results": {"notes": ["the sheet is chemically bound, by over 1 J/m², so mixed states may lie in its gap, and the barriers only say where the free sheet's edges would lie"]}, "run_times": ["starting structure from the learned potential PET-MAD, 2 runs (39 to 45 atoms): 23 to 30 s each on 16 vCPUs (AMD EPYC, Intel Xeon).", "r²SCAN+rVV10 relaxation in our DFT code, 2 runs (39 to 45 atoms): 114 to 194 s each on 16 vCPUs (AMD EPYC, Intel Xeon).", "r²SCAN+rVV10 single point in our DFT code, 2 runs (39 to 45 atoms): 145 to 215 s each on 16 vCPUs (Intel Xeon).", "r²SCAN+rVV10 single points on the whole and its two parts in our DFT code, 2 runs (39 to 45 atoms): 102 to 143 s each on 16 vCPUs (AMD EPYC, Intel Xeon)."]}